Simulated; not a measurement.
{"formula": "SiC", "crystal": "3C-SiC", "space_group": "F-43m", "property": "how much a point defect lowers the lattice thermal conductivity", "of": {"defect": "F on C's site", "site": "4c (0.25, 0.25, 0.25)", "charge": 3, "unpaired_electrons": 0, "guest's_distance_from_that_site_in_r²SCAN_Å": 0.2, "masses_amu": {"F": 19.0, "C": 12.0}, "1e20_per_cm3_as_percent_of_the_atoms": 0.1}, "series": ["Defects on C's site in 3C-SiC, at a charge of +3, as scatterers of heat", "F on C's site in 3C-SiC, at each charge, as a scatterer of heat", "F on C's site in different crystals, at a charge of +3, as a scatterer of heat"], "method": {"programs": "VASP 6.6.1 for the forces, phono3py 4.13 for three-phonon scattering and the Boltzmann equation, FourPhonon 1.3 for four-phonon scattering, and our own scripts for the sum over the three lowest branches, isotope scattering (by Tamura's formula), relaxations, force constants and T-matrix", "steps": ["The defect's spin and starting structure were taken from a separate search of ours in VASP, among several structures. By that search's energies in r²SCAN, set against HSE06's band edges, this is its stable charge for Fermi levels from 0 to 1.15 eV above the valence-band top, in a gap of 2.23 eV.", "It was relaxed in r²SCAN in supercells of 64 and 216 sites, and from r²SCAN's structure in HSE06 and in PBEsol in 64, each at that method's own lattice constants, in a uniform background charge. Since one k-point can distort a defect in the small supercell, r²SCAN relaxed it there with 4 symmetric ones, and the force that one alone then leaves was taken out of the other two methods' relaxations. Its distances and stretching constants are given for the large supercell in r²SCAN, and for the small one in the other two.", "In each of those, force constants were calculated for the guest and its first neighbours, and for any far-moved or spin-bearing atoms and their neighbours, by moves of ±0.02 Å, with symmetry used for equivalent atoms. In r²SCAN's small supercell that was done for the nearest 17 atoms, out to about the second neighbours, and every method takes the outer ones' part from there. HSE06 and PBEsol take the change from the small supercell to the large one from r²SCAN. Further out, to about 8 Å, the change in the force constants comes from the defect's strain and the pure crystal's third-order constants.", "Each phonon's rate of scattering is the T-matrix's, which holds to all orders for one defect in an endless crystal (after Mingo and others, 2010). It's averaged over the defect's orientations, multiplied by the concentration, and added to the phonon's other rates. A rate that is given for a frequency is a weighted mean over the phonons within about 12% of it, each scaled to it as the fourth power (or within about 20% and as the square, for the pure crystal's). So near a sharp resonance it can be far from the rate at that very frequency. Mass and bonds interfere, so their separate parts don't add up to the whole. A resonance here is a frequency at which one scattering channel's phase shift rises through an odd multiple of π/2, where that channel scatters as strongly as it can. It may be sharp or very broad, and is counted only if the shift goes on by at least 0.1π before it falls back. The shifts are found with the crystal's spectrum smoothed over about 0.2% of its highest frequency, so a resonance that needs a sharper feature of that spectrum, such as a flat band's edge, isn't counted. In 200 tests on coarser grids of frequencies and wavevectors, 96% gave the same result within 3%. In the others the lowest resonance moved by up to 60%, or was found on only one grid.", "The pure crystal was relaxed in each method, at 0 K and with no thermal expansion. HSE06's was relaxed in r²SCAN with the hybrid's change in the forces and stress added, as found in a supercell of 64 atoms.", "Its harmonic force constants come from moving each atom by ±0.02 Å, in r²SCAN in a supercell of 216 atoms. HSE06's and PBEsol's are those, plus the method's own difference from r²SCAN in 64 atoms. Each supercell has one k-point, away from Γ, and a cutoff of 420 eV. The dipoles' long-range part has VASP's Born charges in PBEsol, and the electronic permittivity in r²SCAN from our DFT code. It's multiplied by 1.02 in HSE06 and 0.92 in PBEsol, as fitted to their distant force constants.", "Its third- and fourth-order constants were fitted to the forces in small, randomly shaken supercells, in r²SCAN and in PBEsol. HSE06 has no fit of its own. It takes r²SCAN's, with the third order multiplied by 1.02, the ratio of the two methods' cubic forces in one shaken supercell.", "The conductivity is the lattice's alone, with three-phonon, four-phonon and natural isotope scattering, and is a mean over directions unless one is named. Relaxation times were summed over a mesh of 29,791 wavevectors, except in the three lowest branches, which our own script summed over 6,000 distinct ones that crowd towards Γ. There the three- and four-phonon rates are interpolated, with the three-phonon ones near Γ calculated on meshes two and four times as fine. For longer waves than were calculated, both are taken to fall as the square of the frequency. What the full solution of the Boltzmann equation adds to the relaxation times' result was taken from a mesh of 9,261 wavevectors, and the tunnelling between branches was added."], "known_error": "This method missed our pass mark against measurements at 300 K. For 11 impurities that give few free carriers, r²SCAN's added thermal resistivity is typically off by a factor of 1.6, either way, where the mark was 1.5. The worst three are off by 2.5 to 3, and the conductivity itself typically by 22%. Of 21 pairs of their samples that differ clearly, 15 are in the right order. A twelfth impurity gave no result. It's much worse for dopants that give free carriers. For five in Si, 3C-SiC and GaN, the measured added resistivity is typically four times r²SCAN's, and can be far more, probably because the carriers' own scattering is left out. So these values aren't those of a crystal with that many free carriers. The change in the force constants is cut off beyond the nearest atoms, in every method alike. Against r²SCAN's own forces for a frozen sound wave, on ten dopants, that put the bonds' part of the scattering off by about 10% in the middle of the acoustic band, and by a typical factor of 1.5 (2.7 at worst) at the lowest frequencies tested, either way. Against published calculations of 12 defects, r²SCAN's added resistivity is within 40% for nine. For three shallow dopants it's about two to four times smaller than theirs, which we haven't explained."}, "results": {"r²SCAN": {"mean_conductivity_at_300_K_without_free_carriers_W_per_m_K": {"pure": 477, "1e17 per cm³": 475, "1e18 per cm³": 457, "1e19 per cm³": 377, "1e20 per cm³": 194, "1e21 per cm³": 55.3}, "defects_per_cm3_that_lower_it_by": {"a tenth": 3.2e+18, "half": 5.9e+19}, "with_1e20_defects_per_cm3": {"fall_at_300_K_percent": 59, "added_thermal_resistivity_at_300_K_m_K_per_kW": 3.1, "conductivity_at_300_K_with_part_of_the_scattering_W_per_m_K": {"the change of mass alone": 460, "the change of the bonds alone": 198}, "other_conductivities_W_per_m_K": {"at 200 K": {"pure": 921, "with_defects": 255}, "at 400 K": {"pure": 317, "with_defects": 157}, "at 600 K": {"pure": 190, "with_defects": 115}, "with boundaries that limit free paths to 20 nm, at 300 K": {"pure": 37.9, "with_defects": 30.6}, "with boundaries that limit free paths to 100 nm, at 300 K": {"pure": 115, "with_defects": 68.1}, "with boundaries that limit free paths to 1000 nm, at 300 K": {"pure": 282, "with_defects": 112}}, "below_which_half_of_the_heat_is_carried_by_relaxation_times_at_300_K": {"frequency_THz": {"pure": 5.7}, "free_path_nm": {"pure": 470}}, "mean_scattering_rates_of_phonons_at_300_K_per_ns": {"2 THz": {"by_the_defects": 1.2, "by_their_mass_alone": 0.0041, "by_their_bonds_alone": 1.1, "in_the_pure_crystal": 1.9}, "3 THz": {"by_the_defects": 21, "by_their_mass_alone": 0.022, "by_their_bonds_alone": 12, "in_the_pure_crystal": 9.2}, "4 THz": {"by_the_defects": 360, "by_their_mass_alone": 0.075, "by_their_bonds_alone": 310, "in_the_pure_crystal": 8.1}, "6 THz": {"by_the_defects": 23, "by_their_mass_alone": 0.48, "by_their_bonds_alone": 97, "in_the_pure_crystal": 25}, "8 THz": {"by_the_defects": 110, "by_their_mass_alone": 2.3, "by_their_bonds_alone": 63, "in_the_pure_crystal": 28}, "12 THz": {"by_the_defects": 79, "by_their_mass_alone": 2.6, "by_their_bonds_alone": 73, "in_the_pure_crystal": 100}}}, "lowest_resonance": {"frequency_THz": 3.8}, "the_guest's_neighbours": [{"to": "1 Si", "distance_Å": 1.9, "stretching_constant_eV_per_Å2": -0.6}, {"to": "3 Si", "distance_Å": 2.3, "stretching_constant_eV_per_Å2": -2.6}], "C's_neighbours_in_the_pure_crystal": [{"to": "4 Si", "distance_Å": 1.89, "stretching_constant_eV_per_Å2": 10.0}], "principal_stiffnesses_against_moving_that_atom_alone_eV_per_Å2": {"F": [3.2, 3.2, 4.1], "C in the pure crystal": [25.4, 25.4, 25.4]}}, "HSE06": {"mean_conductivity_at_300_K_without_free_carriers_W_per_m_K": {"pure": 517, "1e17 per cm³": 514, "1e18 per cm³": 494, "1e19 per cm³": 406, "1e20 per cm³": 204, "1e21 per cm³": 56.3}, "defects_per_cm3_that_lower_it_by": {"a tenth": 3e+18, "half": 5.6e+19}, "with_1e20_defects_per_cm3": {"fall_at_300_K_percent": 61, "added_thermal_resistivity_at_300_K_m_K_per_kW": 3.0, "conductivity_at_300_K_with_part_of_the_scattering_W_per_m_K": {"the change of mass alone": 497, "the change of the bonds alone": 208}, "other_conductivities_W_per_m_K": {"at 200 K": {"pure": 986, "with_defects": 264}, "at 400 K": {"pure": 344, "with_defects": 166}, "at 600 K": {"pure": 207, "with_defects": 122}, "with boundaries that limit free paths to 20 nm, at 300 K": {"pure": 39.1, "with_defects": 31.6}, "with boundaries that limit free paths to 100 nm, at 300 K": {"pure": 121, "with_defects": 71.7}, "with boundaries that limit free paths to 1000 nm, at 300 K": {"pure": 305, "with_defects": 121}}, "below_which_half_of_the_heat_is_carried_by_relaxation_times_at_300_K": {"frequency_THz": {"pure": 5.8}, "free_path_nm": {"pure": 510}}, "mean_scattering_rates_of_phonons_at_300_K_per_ns": {"2 THz": {"by_the_defects": 1.3, "by_their_mass_alone": 0.0041, "by_their_bonds_alone": 1.2, "in_the_pure_crystal": 1.9}, "3 THz": {"by_the_defects": 26, "by_their_mass_alone": 0.022, "by_their_bonds_alone": 14, "in_the_pure_crystal": 8.5}, "4 THz": {"by_the_defects": 300, "by_their_mass_alone": 0.075, "by_their_bonds_alone": 390, "in_the_pure_crystal": 7.4}, "6 THz": {"by_the_defects": 19, "by_their_mass_alone": 0.48, "by_their_bonds_alone": 53, "in_the_pure_crystal": 22}, "8 THz": {"by_the_defects": 100, "by_their_mass_alone": 2.4, "by_their_bonds_alone": 59, "in_the_pure_crystal": 28}, "12 THz": {"by_the_defects": 79, "by_their_mass_alone": 2.7, "by_their_bonds_alone": 72, "in_the_pure_crystal": 91}}}, "lowest_resonance": {"frequency_THz": 3.7}, "the_guest's_neighbours": [{"to": "1 Si"}, {"to": "3 Si", "distance_Å": 2.25, "stretching_constant_eV_per_Å2": -2.9}], "C's_neighbours_in_the_pure_crystal": [{"to": "4 Si", "distance_Å": 1.88, "stretching_constant_eV_per_Å2": 10.5}], "principal_stiffnesses_against_moving_that_atom_alone_eV_per_Å2": {"F": [3.3, 3.3, 4.0], "C in the pure crystal": [26.1, 26.1, 26.1]}}, "PBEsol": {"no_result": "Its force constants in PBEsol, in the small supercell, leave one distortion unstable, but relaxing along that gained under 1 meV. So either its well is too flat for these force constants to resolve, or the single k-point has softened it, and no harmonic scattering rates can be given."}}, "structure": {"host": {"cell_in_Å": {"r²SCAN": {"a": 4.354}, "HSE06": {"a": 4.344}, "PBEsol": {"a": 4.358}}, "sites_in_r²SCAN": [["Si", "4a", 0.0, 0.0, 0.0], ["C", "4c", 0.25, 0.25, 0.25]], "starting_structure": "a measured one from the Crystallography Open Database"}, "the_guest's_place_in_r²SCAN_as_fractions_of_the_cell": [0.278, 0.224, 0.276], "nearby_atoms_in_r²SCAN_in_Å_from_the_guest_with_x_along_a_and_y_in_the_plane_of_a_and_b": [["F", 0.0, 0.0, 0.0], ["Si", 1.09, -1.1, 1.1], ["Si", 1.17, 1.4, -1.4], ["Si", -1.41, -1.18, -1.4], ["Si", -1.41, 1.4, 1.18], ["C", 2.05, 0.12, 2.06], ["C", -0.13, -2.06, 2.06], ["C", 2.05, -2.06, -0.12], ["C", 2.06, 2.3, -0.11], ["C", -0.11, -2.07, -2.3], ["C", 2.06, 0.11, -2.3], ["C", -0.11, 2.3, 2.07], ["C", -2.3, -2.07, -0.1], ["C", -2.3, 0.1, 2.07], ["C", -2.29, 0.12, -2.29], ["C", -0.13, 2.29, -2.29], ["C", -2.29, 2.29, -0.12]]}, "notes": {"on all the methods": ["These values are for this defect alone, spread at random, with no clusters or precipitates. The higher concentrations may be far more than the crystal can dissolve.", "A charged defect comes with free carriers or with other defects that balance its charge, and their own scattering is left out, as is any heat that carriers conduct. For a shallow dopant, the free carriers can scatter more than the dopant does.", "The charge's pull on the ions is included only within the supercell. In 16 tests in r²SCAN, carrying it on to 11 Å by Coulomb's law typically raised the added resistivity by about 10% (from −4 to +21%), so it's probably a little low here, unless other charges screen that pull. The rates at the lowest frequencies typically rose by half, and at most nearly threefold, while some others fell. In 56 more tests it moved the lowest resonance by over 10% in about a tenth, and at most by a factor of two.", "Spin–orbit coupling is left out.", "In r²SCAN, the added resistivity at 1e20 per cm³ changes by 6.2% without the finest mesh of wavevectors, by relaxation times, and by 2.8% if the second neighbours' own force constants come from the strain alone.", "The pure crystal's own force constants and scattering rates were calculated once beforehand, in 93 core-hours, which the runs below leave out.", "VASP prints its BRMIX warning once in a charged cell's first, rough run, since that starts from neutral atoms' density. That one is harmless."], "on r²SCAN": ["One distortion of the atoms around the defect is nearly unstable, with 4.2% of its stiffness in the pure crystal. Small errors in the force constants then matter much, so these values are rough."], "on HSE06": ["One distortion of the atoms around the defect is nearly unstable, with 3.9% of its stiffness in the pure crystal. Small errors in the force constants then matter much, so these values are rough."]}, "run_times": ["r²SCAN relaxation in VASP, 3 runs (64 to 216 atoms): 320 to 1,363 s each on 32 vCPUs (AMD EPYC, Intel Xeon).", "r²SCAN relaxation in VASP (64 atoms): 47 s on 16 vCPUs (AMD EPYC).", "r²SCAN force constants in VASP (64 atoms): 637 s on 16 vCPUs (Intel Xeon).", "the change in the force constants, and the supercell's stability, 5 runs: 1 to 2 s each on 4 vCPUs (AMD EPYC, Intel Xeon).", "r²SCAN force constants in VASP, 3 runs (216 atoms): 830 to 1,367 s each on 32 vCPUs (AMD EPYC).", "the change in the force constants, matched between the supercells, 2 runs: 1 to 2 s each on 4 vCPUs (Intel Xeon).", "the T-matrix, and the Boltzmann equation in phono3py, 2 runs: 288 to 381 s each on 16 vCPUs (Intel Xeon).", "the scattering's phase shifts, for any resonances, 2 runs: 77 to 88 s each on 16 vCPUs (AMD EPYC, Intel Xeon).", "HSE06 relaxation in VASP (64 atoms): 235 s on 16 vCPUs (AMD EPYC).", "HSE06 force constants in VASP (64 atoms): 587 s on 16 vCPUs (Intel Xeon).", "PBEsol relaxation in VASP, 3 runs (64 atoms): 72 to 99 s each on 16 vCPUs (AMD EPYC, Intel Xeon).", "PBEsol force constants in VASP, 2 runs (64 atoms): 117 to 127 s each on 16 vCPUs (AMD EPYC, Intel Xeon)."]}